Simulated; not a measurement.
{"formula": "Dy2Cu(SO4)2(TeO3)2", "space_group": "P-1", "property": "surface energy and band edges", "of": {"face": "(0 0 1)", "termination": "Dy, with O at 0.50 Å beneath it as cut"}, "method": {"name": "r²SCAN on a slab, with HSE06 for the band edges that are marked so", "program": "our DFT code", "known_error": "Magnets with a gap are untested, and on ten faces of other crystals ionisation energies were on average 0.8 eV too low in r²SCAN and 0.4 eV off in HSE06, and up to 1.7 and 1.1 too low."}, "notes": ["The slab was started in the crystal's magnetic order, and no other was tried at the face.", "The band edges are the crystal's own, and leave out the face's states in the gap.", "The moments are sizes, for each element's outermost atoms, however deep those lie. Each is within a sphere whose radius is about 0.4 of its atom's shortest bond, so a change in that bond at the face changes the value by that alone.", "The cut breaks 19.9 Dy–O (2.31 to 2.51 Å) bonds per nm², for the two new faces together.", "The slab's atoms weren't shaken in DFT, so any distortion that orders the orbitals at the face may have been missed. In our tests with a U on six faces whose ions have a choice of orbitals, shaking lowered two surface energies, by 12 and 23%.", "The band edges leave out the 4f levels of Dy, which may really lie in the gap and set the ionisation energy or the affinity.", "The slab is bare and stoichiometric. A learned potential (PET-OMat) chose its cut and starting positions, from which r²SCAN relaxed it, with its middle held. A reconstruction may have been missed.", "The values leave out spin–orbit coupling.", "The remaining notes are on the crystal's structure and ground state.", "Dy is calculated as trivalent, with its 4f electrons held in the core, so their moment and levels are left out. Its PAW file is pslibrary's, regenerated with an added f projector that was set by agreement with VASP.", "The ground state's values with spin–orbit coupling are our DFT code's without it, plus the changes that VASP finds in r²SCAN, since our DFT code can't add it with our PAW files that hold 4f electrons in the core.", "r²SCAN can choose the wrong magnetic order, or give one to a crystal that really has none."], "caution": "Some of these results are doubtful; see the notes after them.", "values": {"surface_energy_J_per_m2": 0.72, "ionisation_energy_eV": 6.63, "electron_affinity_eV": 4.95, "ionisation_energy_hse06_eV": 8.17, "electron_affinity_hse06_eV": 3.83, "gap_at_face_eV": 1.39, "empty_surface_states_below_conduction_bottom_eV": 0.3, "tensile_surface_stress_averaged_over_directions_N_per_m": 0.8, "outer_atoms_move_out_from_slab_middle_A": {"Dy": -0.48}, "moment_within_spheres_of_topmost_atoms_μB": {"Cu": 0.68}, "their_moment_within_spheres_in_the_crystal_μB": {"Cu": 0.69}}, "structure": {"cell": {"a": 5.159, "b": 7.832, "c": 8.118, "alpha": 62.38, "beta": 74.08, "gamma": 85.28}, "sites": [["Dy", "2i", 0.066, 0.2501, 0.5209], ["Cu", "1a", 0, 0, 0], ["Te", "2i", 0.4926, 0.7273, 0.1531], ["S", "2i", 0.257, 0.7459, 0.7504], ["O", "2i", 0.1413, 0.743, 0.9371], ["O", "2i", 0.1485, 0.5837, 0.7385], ["O", "2i", 0.1763, 0.921, 0.5934], ["O", "2i", 0.2524, 0.9275, 0.1569], ["O", "2i", 0.2536, 0.5591, 0.3888], ["O", "2i", 0.2708, 0.1866, 0.7562], ["O", "2i", 0.4469, 0.2599, 0.287]], "relaxed_in": "r²SCAN", "starting_structure": "a measured one from the Crystallography Open Database", "slab": {"atoms": 126, "thickness_A": 20.8, "surface_cell": {"a": 7.83, "b": 10.32, "gamma": 94.7}}}, "ground_state": {"method": "r²SCAN", "program": "our DFT code", "energy_above_hull_meV_per_atom": 0, "magnetic_order_without_4f_moments": "antiferromagnetic"}, "notes_on_the_results": {"notes": ["Relaxing moves O atoms by up to 2.0 Å, so the values are of a face that has rearranged, and may no longer end as it was cut.", "Another cut of this face, which the learned potential puts about as low or lower, wasn't calculated to the end or failed a check.", "The remaining notes are on the crystal's structure and ground state.", "Without a U, the gap in r²SCAN of a compound with moments on an open d shell can be several times too narrow."]}, "run_times": {"this_property": ["The learned potential PET-OMat, first guess at the structure, which DFT may not use (42 atoms): 21 s on 4 vCPUs (AMD EPYC).", "The learned potential PET-OMat, screening and relaxations of candidate slabs, 4 runs: from 4.2 min (at most 96 atoms, 1 face) to 25 min (at most 200 atoms, 9 faces) on 16 vCPUs (AMD EPYC), summing to 42 min.", "Our DFT code, r²SCAN relaxation in a fixed cell, 8 runs (spin-polarised, cell with vacuum): from 94 s (84 atoms, 4 k-points, 6 steps) to 6.9 min (126 atoms, 9 k-points, 7 steps) on 16 vCPUs (AMD EPYC), summing to 25 min.", "Our DFT code, r²SCAN single point, 16 runs (spin-polarised): from 24 s (42 atoms, 24 k-points) to 5.6 min (126 atoms, 12 k-points, cell with vacuum) on 16 vCPUs (AMD EPYC), summing to 22 min.", "Our DFT code, r²SCAN single point with band energies, 5 runs (spin-polarised): from 18 s (42 atoms, 18 k-points, bands at 1 k-point) to 7.0 min (126 atoms, 12 k-points, bands at 17 k-points, cell with vacuum) on 16 vCPUs (AMD EPYC), summing to 20 min.", "Our DFT code, HSE06 single point with band energies (42 atoms, 18 k-points, bands at 2 k-points, spin-polarised): 9.3 min on 32 vCPUs (AMD EPYC).", "Our DFT code, HSE06 single point, 2 runs (84 atoms, 4 k-points, spin-polarised, cell with vacuum): 90 min to 1.9 h each on 32 vCPUs.", "Our DFT code, HSE06 single point, unfinished, 2 runs (84 atoms, spin-polarised, cell with vacuum): 5.0 h (4 k-points) and 5.0 h (6 k-points) on 32 vCPUs (AMD EPYC).", "Together these used 462 vCPU-hours.", "These runs were for 4 cuts of its faces together."]}}